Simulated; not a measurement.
{"formula": "Ca2Au7", "space_group": "Cmcm", "property": "Mössbauer parameters", "of": {"nucleus": "197Au"}, "method": {"name": "r²SCAN", "program": "dft", "known_error": "Those of linear gold(I) were 11 to 38% too small, and those of square-planar gold(III) up to 1.9 mm/s off, most of all where the measured one is near zero."}, "notes": ["Spin–orbit coupling is left out, which can move the gradients at and beside Au. In our tests it moved some heavy elements' by next to nothing, and Bi's in Bi₂Se₃ by over half.", "Where the asymmetry is near 1, the signs and Vzz's axis say little."], "structure": {"cell": {"a": 9.384, "b": 5.513, "c": 14}, "sites": [["Ca", "8f", 0, 0.1852, 0.1136], ["Au", "4c", 0, 0.6728, 0.25], ["Au", "8g", 0.248, 0.9276, 0.25], ["Au", "16h", 0.1589, 0.3175, 0.573]], "relaxed_in": "r²SCAN", "starting_structure": "a calculated one from the Open Quantum Materials Database"}, "values": {"sites": {"Au1": {"isomer_shift_mm_per_s": null, "quadrupole_splitting_mm_per_s": 2.57, "Vzz_1e21_V_per_m2": 21.4, "asymmetry": 0.93, "Vzz_axis": "along b"}, "Au2": {"isomer_shift_mm_per_s": null, "quadrupole_splitting_mm_per_s": -2.7, "Vzz_1e21_V_per_m2": -25.0, "asymmetry": 0.3, "Vzz_axis": "at 25° to its shortest bond (to Au)"}, "Au3": {"isomer_shift_mm_per_s": null, "quadrupole_splitting_mm_per_s": -2.08, "Vzz_1e21_V_per_m2": -18.7, "asymmetry": 0.56, "Vzz_axis": "towards a neighbouring Au"}}}, "ground_state": {"method": "r²SCAN", "program": "dft", "energy_above_hull_meV_per_atom": 0, "magnetic_order": "none"}, "notes_on_the_results": {"notes": ["The parameters are for atoms at rest. Velocities are for the γ ray of 77.3 keV. The splitting has the sign of eQVzz, for the ground level's tabulated quadrupole moment Q of +547 mb (Stone, IAEA, INDC(NDS)-0833, 2021). A site's number counts its element's sites in the structure's order.", "At Au1 the isomer shift comes out as +1.60 mm/s.", "At Au2 the isomer shift comes out as +2.05 mm/s.", "At Au3 the isomer shift comes out as +2.31 mm/s.", "By Löwdin's projections in the DFT code, Au1's d orbitals hold 9.70 electrons, and dxy + dx²−y² − (dxz + dyz)/2 − dz² is −0.01, with z along the axis of Vzz; Au2's d orbitals hold 9.73 electrons, and dxy + dx²−y² − (dxz + dyz)/2 − dz² is +0.03, with z along the axis of Vzz; Au3's d orbitals hold 9.74 electrons, and dxy + dx²−y² − (dxz + dyz)/2 − dz² is +0.02, with z along the axis of Vzz. These counts move charge from anions to cations, so they compare only between sites with like neighbours, and to about 0.03 electron. A positive imbalance makes Vzz more positive, but uneven p orbitals, which aren't counted, often outweigh it.", "The isomer shift is against a source in Pt, from the density at the nucleus by a straight line that is fitted to the measured shifts of 12 sites. It misses those by nearly a fifth of their range, so the shift isn't given as a value."]}, "run_times": {"this_property": ["r²SCAN single point with electric field gradients (18 atoms, 576 k-points): 76 s on 16 vCPUs (Intel Xeon).", "r²SCAN single point with electric field gradients on a coarser k-mesh as a check (18 atoms, 240 k-points): 2.2 min on 4 vCPUs (Intel Xeon).", "r²SCAN single point (18 atoms, 240 k-points): 39 s on 16 vCPUs (Intel Xeon).", "Together these used 39 vCPU-minutes."]}}